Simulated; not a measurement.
{"material": "A free film of monoclinic (P2₁/c) ZrO2 with (001) faces, 6 layers of cations thick, in a 2×1 cell, at its crystal's own lattice, bare, doped with 1 × (1 Al for Zr and 1 interstitial H) in the cell", "series": ["A free film of ZrO2, 6 layers of cations thick, with 4 in each, at its crystal's own lattice, doped with 1 × (1 Al for Zr and 1 interstitial H) in the cell. What changes is the phase and its face.", "A free film of a compound in the phase monoclinic (P2₁/c) with (001) faces, 6 layers of cations thick, in a 2×1 cell, at its crystal's own lattice, bare, doped with 1 × (1 Al for the host's cation and 1 interstitial H) in the cell. What changes is the compound.", "A free film of monoclinic (P2₁/c) ZrO2 with (001) faces, 6 layers of cations thick, in a 2×1 cell, at its crystal's own lattice, bare, doped with 1 × (a dopant's neutral group) in the cell. What changes is the dopant."], "method": "Plane-wave PAW DFT in VASP 6.6.1, with static nuclei and a 600 eV cutoff, on a neutral periodic film of Zr23AlO48H with 14 Å of vacuum and a dipole correction. It was cut from the crystal's r²SCAN+rVV10 structure (indexed on a cell of 5.130, 5.234 and 5.291 Å at 90.0°, 99.1° and 90.0°), with a face of 10.259 × 5.234 Å at 90.0°. Energies are on a 1×2 k-mesh that is shifted off Γ. Levels are on a 1×2 one with Γ, which can miss a band's edge, and so are HSE06's energies, as differences from r²SCAN+rVV10's. One-shot HSE06 is HSE06's energy and levels on r²SCAN+rVV10's orbitals, without self-consistency. There is no vibrational energy, substrate or electrode. The cell has 24 cation sites, 4 in each layer, so the dopants aren't dilute. At each depth the learned potential PET-MAD, with an electrostatic term of ours, searched their sites and surroundings, from the undoped film's r²SCAN+rVV10 structure. The dopants stay in the named layers of cations, or for an anion beside them, and anything that only balances their charge may lie about a layer further. The middle is only 2 layers under a face's, so it isn't the bulk. It is both central layers, which dopants may share, so the sign of the vacuum's step there can depend on which the search took. r²SCAN+rVV10 relaxed the lowest few, with every atom free and steps from PET-MAD, and the other functionals' values are single points on the lowest that keeps the phase, or failing that the lowest. For the solution energy the undoped film takes up 1 cation of corundum and 0.5 H2O and gives off 1 cation of monoclinic ZrO2, with molecules as free ones at 0 K. By our own mark, a doped film keeps its phase if the bonds of the half of its cations that lie furthest from the dopants are, as vectors, within 0.16 Å of the undoped film's on average.", "known_errors": ["r²SCAN+rVV10's segregation energies, against 4 estimated from annealed surfaces (Y in ZrO2 and Al2O3, Ca in MgO and Mg in Al2O3): 143% off on average (our mark is 50%), and 3 are too large in size; 4 of 4 have the right sign. This missed our marks. Their trends across dopants, and the solution energies, are unchecked.", "The crystals' ionisation energies in HSE06, one-shot or self-consistent, against 9 from photoemission on oxides and GaN: 7% off on average (our mark is 10%), and 3 are too large in size; the changes between them are 71% off (mark 50%), and 24 of 27 go the right way. This missed our marks.", "A search with twice the effort, from another seed, found a lower form, by over 0.05 eV a cell, in 3 of 35 of the dopants' depths that keep their phase. The largest gain was 1.05 eV a cell, or 70% of their mean solution energy.", "In PBEsol, Quantum ESPRESSO's energies for each area differ from VASP's by 1.1% on average, in 82 of our bare films.", "On average over the 319 of our bare ZrO2 films that had both, one-shot HSE06 differs from self-consistent HSE06 by 0.2% in the energy for each area, +0.05 eV (+0.6%) in the ionisation energy and +0.12 eV (+2.4%) in the gap.", "A dopant's own empty level may be further off. One-shot gaps are wider than self-consistent ones by 10% in TiO2, 32% in CeO2, and within 5% of them in our other compounds that had both.", "A doped film often has several nearly tied forms, and which is lowest can change the vacuum's step by 1 eV, or as much as its whole size."], "doubts": ["Some of these results are doubtful; see the notes after them."], "thickness_at_the_crystal's_density_nm": 1.57, "segregation_energy_eV_per_Al": {"about": "The film's energy with the dopants there, over that with them in its middle.", "in the top layer": {"r²SCAN+rVV10": -1.917, "r²SCAN": -1.926, "PBEsol": -1.695, "LDA": -1.79, "one-shot HSE06": -2.056, "methods_agree_on_the_sign": "yes"}, "in the second layer": {"r²SCAN+rVV10": -0.831, "r²SCAN": -0.835, "PBEsol": -0.734, "LDA": -0.74, "one-shot HSE06": -0.852, "methods_agree_on_the_sign": "yes"}}, "about_the_edges": "Against the vacuum beside each face. The film's own edges are its last filled and first empty levels, wherever in the film they lie.", "the_undoped_film's_own_edges_eV": {"r²SCAN+rVV10": {"top": {"ionisation_energy": 8.11, "electron_affinity": 3.84}, "bottom": {"ionisation_energy": 8.11, "electron_affinity": 3.84}, "gap": 4.27}, "one-shot HSE06": {"top": {"ionisation_energy": 8.86, "electron_affinity": 3.36}, "bottom": {"ionisation_energy": 8.87, "electron_affinity": 3.37}, "gap": 5.5}}, "about_the_sites": "Coordinations are Hoppe's effective ones, with their weighted bond lengths, and charges are Bader's.", "with_the_dopants": {"in the top layer": {"search": "PET-MAD relaxed 628 starts, of which 0 left the phase, and r²SCAN+rVV10 relaxed 4. Of PET-MAD's starts, 8 came from the forms that like dopants or hosts take. The others ended +0.33, +0.33 and +0.37 eV from this one.", "r²SCAN+rVV10_change_in_the_bonds_far_from_them_A": 0.01, "that_change_in_each_layer_from_the_top_A": [0.77, 0.26, 0.06, 0.02, 0.01, 0.01], "solution_energy_eV_per_Al": {"r²SCAN+rVV10": -1.15, "r²SCAN": -1.124, "PBEsol": -0.933, "LDA": -1.085, "one-shot HSE06": -1.092, "methods_agree_on_the_sign": "yes"}, "change_from_the_undoped_film_in_the_top's_vacuum_over_the_bottom's_eV": {"r²SCAN": -0.64, "PBEsol": -0.64, "LDA": -0.66}, "the_film's_own_edges_eV": {"r²SCAN+rVV10": {"top": {"ionisation_energy": 7.39, "electron_affinity": 3.16}, "bottom": {"ionisation_energy": 8.04, "electron_affinity": 3.81}, "gap": 4.23}, "one-shot HSE06": {"top": {"ionisation_energy": 8.17, "electron_affinity": 2.68}, "bottom": {"ionisation_energy": 8.82, "electron_affinity": 3.33}, "gap": 5.49}}, "r²SCAN+rVV10_sites": [{"what": "Al", "coordination": 3.9, "bond_A": 1.776, "bader_charge_e": 2.47}, {"what": "H", "depth_under_the_top_layer_A": -1.82, "distances_to_those_before_A": [4.1]}]}, "in the second layer": {"search": "PET-MAD relaxed 623 starts, of which 0 left the phase, and r²SCAN+rVV10 relaxed 2. Of PET-MAD's starts, 10 came from the forms that like dopants or hosts take. The others ended +0.04 eV from this one.", "r²SCAN+rVV10_change_in_the_bonds_far_from_them_A": 0.02, "that_change_in_each_layer_from_the_top_A": [0.26, 0.25, 0.07, 0.02, 0.01, 0.01], "solution_energy_eV_per_Al": {"r²SCAN+rVV10": -0.065, "r²SCAN": -0.033, "PBEsol": 0.028, "LDA": -0.035, "one-shot HSE06": 0.113, "methods_agree_on_the_sign": "no"}, "the_film's_own_edges_eV": {"r²SCAN+rVV10": {"top": {"ionisation_energy": 8.0, "electron_affinity": 3.67}, "bottom": {"ionisation_energy": 8.11, "electron_affinity": 3.79}, "gap": 4.32}, "one-shot HSE06": {"top": {"ionisation_energy": 8.75, "electron_affinity": 3.19}, "bottom": {"ionisation_energy": 8.86, "electron_affinity": 3.31}, "gap": 5.55}}, "r²SCAN+rVV10_sites": [{"what": "Al", "depth_under_the_top_layer_A": 3.08, "coordination": 5.6, "bond_A": 1.914, "bader_charge_e": 2.52}, {"what": "H", "depth_under_the_top_layer_A": 1.0, "distances_to_those_before_A": [2.37]}]}, "in the middle": {"search": "PET-MAD relaxed 630 starts, of which 22 left the phase, and r²SCAN+rVV10 relaxed 5. Of PET-MAD's starts, 10 came from the forms that like dopants or hosts take. The others ended +0.10, +0.10, +0.15 and +0.17 eV from this one.", "r²SCAN+rVV10_change_in_the_bonds_far_from_them_A": 0.04, "that_change_in_each_layer_from_the_top_A": [0.19, 0.23, 0.05, 0.02, 0.01], "solution_energy_eV_per_Al": {"r²SCAN+rVV10": 0.766, "r²SCAN": 0.802, "PBEsol": 0.762, "LDA": 0.705, "one-shot HSE06": 0.964, "methods_agree_on_the_sign": "yes"}, "change_from_the_undoped_film_in_the_top's_vacuum_over_the_bottom's_eV": {"r²SCAN+rVV10": 0.07, "r²SCAN": 0.07, "PBEsol": 0.06, "LDA": 0.06}, "the_film's_own_edges_eV": {"r²SCAN+rVV10": {"top": {"ionisation_energy": 8.18, "electron_affinity": 3.96}, "bottom": {"ionisation_energy": 8.11, "electron_affinity": 3.89}, "gap": 4.23}, "one-shot HSE06": {"top": {"ionisation_energy": 8.94, "electron_affinity": 3.48}, "bottom": {"ionisation_energy": 8.87, "electron_affinity": 3.41}, "gap": 5.46}}, "r²SCAN+rVV10_sites": [{"what": "Al", "depth_under_the_top_layer_A": 5.73, "coordination": 5.7, "bond_A": 1.938, "bader_charge_e": 2.52}, {"what": "H", "depth_under_the_top_layer_A": 4.23, "distances_to_those_before_A": [2.33]}]}}, "r²SCAN+rVV10_structure_with_the_dopants_in_the_top_layer": {"cell_A": [[10.259, 0.0, 0.0], [0.0, 5.234, 0.0], [0.0, 0.0, 30.0]], "fractional_positions": {"H": "0.0896 0.1070 0.7670", "O": "0.2017 0.7036 0.7453; 0.6782 0.6554 0.7409; 0.1226 0.1777 0.7398; 0.4481 0.1837 0.7382; 0.9230 0.6978 0.6930; 0.4309 0.6928 0.6878; 0.7171 0.1420 0.6835; 0.2442 0.2638 0.6675; 0.1969 0.7658 0.6577; 0.6979 0.6875 0.6526; 0.0043 0.2994 0.6462; 0.5053 0.2901 0.6416; 0.9768 0.8122 0.5997; 0.4774 0.7986 0.5979; 0.7803 0.2477 0.5855; 0.2829 0.2607 0.5802; 0.2423 0.7538 0.5716; 0.7470 0.7456 0.5688; 0.0443 0.2183 0.5559; 0.5516 0.1929 0.5542; 0.0180 0.7091 0.5108; 0.5165 0.7012 0.5101; 0.8221 0.2575 0.4951; 0.3236 0.2525 0.4930; 0.2829 0.7608 0.4840; 0.7854 0.7662 0.4816; 0.0885 0.3061 0.4668; 0.5891 0.3043 0.4658; 0.0589 0.8018 0.4207; 0.5662 0.7938 0.4199; 0.8622 0.2628 0.4072; 0.3643 0.2539 0.4060; 0.3243 0.7470 0.3977; 0.8264 0.7588 0.3929; 0.1259 0.2115 0.3789; 0.6248 0.2312 0.3772; 0.1260 0.7427 0.3285; 0.6243 0.7945 0.3247; 0.8933 0.2661 0.3223; 0.3803 0.1898 0.3191; 0.3842 0.6997 0.3146; 0.8801 0.7720 0.3043; 0.1632 0.2921 0.2878; 0.6566 0.3453 0.2858; 0.1072 0.7891 0.2397; 0.3957 0.8455 0.2346; 0.6749 0.8385 0.2337; 0.9046 0.2923 0.2330", "Zr": "0.3047 0.9717 0.7138; 0.5696 0.4141 0.7066; 0.0982 0.5077 0.7025; 0.3540 0.5439 0.6273; 0.8629 0.5373 0.6243; 0.6301 0.0256 0.6163; 0.1316 0.0594 0.6143; 0.3927 0.9637 0.5388; 0.8929 0.9654 0.5383; 0.6692 0.4596 0.5268; 0.1735 0.4669 0.5260; 0.4344 0.5477 0.4506; 0.9340 0.5484 0.4503; 0.2123 0.0456 0.4382; 0.7145 0.0532 0.4374; 0.4736 0.9628 0.3633; 0.9789 0.9653 0.3610; 0.2595 0.4488 0.3497; 0.7450 0.4879 0.3490; 0.2531 0.9382 0.2753; 0.0130 0.5215 0.2711; 0.7880 0.0746 0.2670; 0.5398 0.6572 0.2661", "Al": "0.7656 0.8325 0.7027"}}, "notes_on_the_results": {"doubts": ["With the host's own atoms put back, the film with the dopants in the top layer relaxes in PET-MAD to 0.45 eV over the undoped film, so its values probably include a lasting rearrangement of the host."]}, "run_times": ["a crystal's r²SCAN+rVV10 relaxation in VASP, with steps from PET-MAD, 10 runs (12 to 24 atoms): 274 to 1,537 s each on 16 vCPUs (AMD EPYC, Intel Xeon).", "a search of the faces with the learned potential PET-MAD, 4 runs (36 to 72 atoms): 185 to 308 s each on 16 vCPUs (AMD EPYC, Intel Xeon).", "a film's r²SCAN+rVV10 relaxation in VASP, with steps from PET-MAD, 15 runs (36 to 73 atoms): 556 to 1,648 s each on 16 vCPUs (AMD EPYC, Intel Xeon).", "a crystal's r²SCAN+rVV10 relaxation in VASP, with steps from PET-MAD, 3 runs (10 to 12 atoms): 330 to 446 s each on 8 vCPUs (AMD EPYC, Intel Xeon).", "a search of the dopants' sites with the learned potential PET-MAD, 12 runs (73 atoms): 165 to 1,626 s each on 32 vCPUs (AMD EPYC, Intel Xeon).", "a search of the dopants' sites with the learned potential PET-MAD, 9 runs (73 atoms): 23 to 92 s each on 8 vCPUs (AMD EPYC, Intel Xeon).", "a film's single points in VASP, in r²SCAN+rVV10, r²SCAN, PBEsol and the LDA, with Bader's charges by critic2, 4 runs (72 to 73 atoms): 1,791 to 2,268 s each on 16 vCPUs (AMD EPYC, Intel Xeon).", "a film's one-shot HSE06 single point in VASP, after one in r²SCAN+rVV10, 4 runs (72 to 73 atoms): 1,018 to 1,271 s each on 16 vCPUs (AMD EPYC, Intel Xeon).", "a crystal's single points in VASP, in r²SCAN+rVV10, r²SCAN, PBEsol and the LDA, with Bader's charges by critic2, 2 runs (10 to 24 atoms): 283 to 558 s each on 8 vCPUs (AMD EPYC).", "a crystal's one-shot HSE06 single point in VASP, after one in r²SCAN+rVV10 (24 atoms): 138 s on 16 vCPUs (AMD EPYC).", "a crystal's one-shot HSE06 single point in VASP, after one in r²SCAN+rVV10, 2 runs (10 to 12 atoms): 153 to 197 s each on 8 vCPUs (AMD EPYC).", "a crystal's single points in VASP, in r²SCAN+rVV10, r²SCAN, PBEsol and the LDA, with Bader's charges by critic2 (12 atoms): 179 s on 16 vCPUs (AMD EPYC).", "a molecule's r²SCAN+rVV10 relaxation in VASP, and its single points in the other functionals (3 atoms): 457 s on 16 vCPUs (AMD EPYC)."]}